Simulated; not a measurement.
{"formula": "CsPbCl3", "space_group": "Pm-3m", "property": "the elastic constants, and the bulk, shear and Young's moduli, in a hybrid", "method": {"name": "small strains in a hybrid, starting from the crystal as relaxed in PBE0", "program": "dft", "run_in": "PBE0", "as_run": ["The DFT code strained the relaxed crystal in PBE0. Its stresses are corrected for a coarse k-mesh by runs of r²SCAN."], "in_general": "The crystal is strained slightly along each independent direction, in the hybrid that relaxed it and its own magnetic order. Each cell's atoms are relaxed on a coarse k-mesh, and r²SCAN's change of stress on a fine one corrects for that, except in a magnetic or correlated insulator, or where a strain nearly closes r²SCAN's gap. The moduli are Hill's means at 0 K. The DFT code relaxes the crystal and each strained cell's atoms, and gives the stresses. Our own scripts combine them and fit the constants."}, "notes": ["The DFT code strained the relaxed crystal in PBE0. Its stresses are corrected for a coarse k-mesh by runs of r²SCAN."], "caution": "Some of these results are doubtful; see the notes after them.", "structure": {"cell": {"a": 5.705}, "sites": [["Cs", "1a", 0, 0, 0], ["Pb", "1b", 0.5, 0.5, 0.5], ["Cl", "3c", 0, 0.5, 0.5]], "relaxed_in": "PBE0", "starting_structure": "a calculated one from the Materials Project"}, "values": {"bulk_modulus_in_GPa": 23, "shear_modulus_in_GPa": 10, "Young's_modulus_in_GPa": 26}, "notes_on_the_results": {"notes": ["Elastic constants in GPa (atoms relaxed under strains of about 1%): C₁₁ = 52.0, C₁₂ = 8.3, C₄₄ = 5.4.", "A polycrystal, by Hill's mean: bulk modulus 22.9 GPa, shear modulus 9.9 GPa, Young's modulus 25.9 GPa, Poisson's ratio 0.31. The crystal is so anisotropic that the mean is only a rough guide, since Reuss's and Voigt's bounds put the shear modulus between 7.7 and 12.0 GPa.", "Held at the hybrid's lattice and not its own, and with its atoms relaxed, r²SCAN gives a bulk modulus of 22.8 GPa and a shear modulus of 10.1 GPa."]}, "run_times": {"this_calculation": ["r²SCAN relaxation in a fixed cell for the elastic constants, 3 runs (5 atoms, 5×5×5 k-mesh, 1 step): 4 to 7 s each on 4 vCPUs (Intel Xeon), summing to 17 s.", "PBE0 relaxation in a fixed cell for the elastic constants, 2 runs (5 atoms, 32 k-points, 1 step): 11 to 13 s each on 16 vCPUs (AMD EPYC).", "r²SCAN single point for the elastic constants, 4 runs (5 atoms): from 3 s (32 k-points) to 4 s (5×5×5 k-mesh) on 4 vCPUs (Intel Xeon), summing to 14 s.", "Together these used 8.5 vCPU-minutes."]}}